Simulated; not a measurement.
{"material": "amorphous Y₀.₇Hf₀.₃O₁N₀.₄₃ on 4H-SiC", "family": "amorphous insulators on GaN and silicon carbide", "design": {"channel": "4H-SiC", "host": "Y", "guest": "Hf", "share": 0.3, "nitrogen": 0.3}, "what": "one cell of amorphous Y₀.₇Hf₀.₃O₁N₀.₄₃", "formula": "Hf12Y28N18O39", "method": "Quenched from the melt with the learned potential PET-MAD, which also gave the vibrations, and relaxed with its cell in r²SCAN (our DFT code). The gap with vibrations is from one snapshot, so its difference from the gap at rest is noisy. A gap is at Γ. It passes over one filled level for every 20 anions, and up to as many empty ones that are spread over fewer than ten atoms. The optical permittivity is from r²SCAN in VASP.", "check_against_measurements": {"summary": "Barriers for holes were compared with 18 photoemission values from three groups, mostly of simple oxides on GaN. A change of insulator within one group's values was 0.63 eV off, against 1.03 eV for predicting no change, but among the metal oxides alone it was hardly better than predicting no change. Barriers for electrons failed the same check (1.6 eV off, no better than no change), and oxynitrides, the interface's own dipole and the other properties are unchecked.", "properties": {"barrier for holes": {"bar": "missed, with an error in a change of 0.63 eV, where 0.5 was allowed and predicting no change gives 1.03", "least_change_taken_as_resolved": "0.65 eV"}}, "failed": {"barrier for electrons": "an error in a change of 1.63 eV, against a bar of 0.50 and 1.60 for predicting no change"}}, "known_limit": "Against 12 measured cases on GaN and SiC, ten of this method's conduction edges were within about 0.8 eV, as often high as low. MgO's was about 3 eV too low, and that of an oxide of Al and Ti 1.5 eV too high. So a change in the barrier for electrons between insulators was no better than predicting none.", "caveats": ["By our own rule, a cell is partly crystallised if its cations' strongest Bragg peak is over half a perfect crystal's. Glassy ones have 0.15 to 0.4 of it, and some lie between.", "The hybrid's gaps of these glasses can miss those of real films by about 2 eV either way. Silica's is 9.9 eV against a measured 8.9 (Afanas'ev and Stesmans, 2000), and MgO's barriers on GaN are 2.3 eV for holes and 0.1 for electrons, against a measured 1.2 and 2.8 (Supardan and colleagues, 2019)."], "quench_ps": 13.8, "partly_crystallised": false, "density_g_cm3": 5.898, "optical_permittivity_zz": 4.425, "gap_ev": {"r2scan": 2.602, "hse06": 3.35, "dielectric_dependent_pbe0": 3.905, "dielectric_dependent_pbe0_with_vibrations": 3.728}, "cations": {"Hf": {"anions_around": 4.833, "median_bond_angstrom": 2.06}, "Y": {"anions_around": 5.786, "median_bond_angstrom": 2.309}}, "largest_force_left_ev_angstrom": 0.017, "structure_from_learned_potential": {"lattice_angstrom": [[11.563, 0.0, 0.0], [0.0, 11.563, 0.0], [0.0, 0.0, 11.563]], "sites_fractional": [["N", 0.1395, 0.8285, 0.268], ["Hf", 0.1113, 0.6601, 0.2455], ["O", 0.1245, 0.5226, 0.6084], ["Y", 0.5959, 0.6461, 0.787], ["Y", 0.5615, 0.2576, 0.34], ["O", 0.4733, 0.6322, 0.9228], ["O", 0.9414, 0.5871, 0.79], ["Y", 0.5239, 0.8369, 0.9899], ["O", 0.3367, 0.1439, 0.6686], ["N", 0.222, 0.6619, 0.7953], ["O", 0.8959, 0.7555, 0.5714], ["O", 0.2638, 0.734, 0.521], ["N", 0.0818, 0.6232, 0.0676], ["O", 0.4011, 0.2608, 0.2515], ["Hf", 0.8974, 0.004, 0.0229], ["Y", 0.4462, 0.0709, 0.803], ["O", 0.4654, 0.8206, 0.3778], ["O", 0.7469, 0.3334, 0.0348], ["Y", 0.0781, 0.708, 0.5894], ["Y", 0.8507, 0.6457, 0.4241], ["N", 0.8254, 0.8522, 0.3474], ["O", 0.7699, 0.6205, 0.2352], ["Y", 0.8445, 0.9307, 0.5285], ["Y", 0.1175, 0.4836, 0.7941], ["Y", 0.0047, 0.9679, 0.2971], ["O", 0.8935, 0.8924, 0.8733], ["N", 0.044, 0.0714, 0.9632], ["Y", 0.32, 0.5798, 0.6342], ["O", 0.5357, 0.0789, 0.4246], ["O", 0.9037, 0.8364, 0.094], ["O", 0.1178, 0.8477, 0.9206], ["O", 0.0088, 0.0284, 0.4768], ["Y", 0.5612, 0.4897, 0.5049], ["Hf", 0.8154, 0.3375, 0.4386], ["O", 0.5139, 0.0176, 0.9668], ["Y", 0.2788, 0.1342, 0.3151], ["Y", 0.2709, 0.6653, 0.9864], ["O", 0.4913, 0.2502, 0.8964], ["N", 0.0313, 0.6037, 0.3936], ["Y", 0.1308, 0.4233, 0.4309], ["Y", 0.5022, 0.8315, 0.565], ["O", 0.653, 0.8088, 0.855], ["N", 0.766, 0.4886, 0.5288], ["O", 0.1402, 0.0728, 0.2127], ["N", 0.8564, 0.3215, 0.7408], ["Y", 0.7018, 0.2729, 0.8588], ["Y", 0.3656, 0.4507, 0.2229], ["O", 0.231, 0.2331, 0.4811], ["N", 0.7714, 0.1807, 0.5061], ["N", 0.0891, 0.3434, 0.9444], ["Y", 0.9788, 0.7254, 0.9363], ["Hf", 0.0346, 0.9829, 0.801], ["Y", 0.7303, 0.9694, 0.7972], ["O", 0.6282, 0.1258, 0.7452], ["N", 0.5105, 0.6457, 0.6171], ["Y", 0.2264, 0.9805, 0.0479], ["O", 0.2833, 0.6383, 0.2726], ["Hf", 0.6194, 0.1365, 0.5686], ["Y", 0.068, 0.206, 0.1054], ["O", 0.3389, 0.8365, 0.9811], ["Hf", 0.1335, 0.4511, 0.0745], ["O", 0.66, 0.9423, 0.6021], ["Y", 0.2053, 0.2141, 0.8537], ["Hf", 0.7606, 0.2012, 0.1448], ["O", 0.2671, 0.1724, 0.0328], ["Y", 0.1896, 0.0465, 0.5728], ["Hf", 0.8211, 0.4806, 0.7062], ["Y", 0.9379, 0.194, 0.6233], ["Hf", 0.3542, 0.3014, 0.5934], ["Hf", 0.2893, 0.8059, 0.3682], ["Y", 0.5359, 0.9641, 0.2748], ["N", 0.1295, 0.8884, 0.6799], ["N", 0.2971, 0.4835, 0.0373], ["N", 0.5304, 0.2946, 0.5443], ["O", 0.6728, 0.472, 0.8001], ["Hf", 0.7768, 0.7869, 0.1994], ["O", 0.6095, 0.1322, 0.1912], ["N", 0.7473, 0.3212, 0.2763], ["Y", 0.4548, 0.1783, 0.0736], ["N", 0.9021, 0.1021, 0.1709], ["N", 0.1585, 0.3788, 0.2335], ["O", 0.4138, 0.8899, 0.7218], ["O", 0.2593, 0.0186, 0.8547], ["Hf", 0.2559, 0.8438, 0.7922], ["O", 0.3821, 0.0158, 0.1871], ["O", 0.5127, 0.3977, 0.0923], ["O", 0.3397, 0.4531, 0.4906], ["O", 0.2804, 0.9741, 0.4259], ["Y", 0.6717, 0.4639, 0.1693], ["O", 0.6223, 0.8426, 0.1509], ["O", 0.9793, 0.3187, 0.4748], ["Y", 0.4339, 0.4332, 0.917], ["O", 0.7652, 0.0978, 0.958], ["O", 0.545, 0.4616, 0.3202], ["N", 0.3046, 0.3923, 0.7444], ["O", 0.0903, 0.1359, 0.7186], ["O", 0.8867, 0.023, 0.6985]]}, "structure_after_r2scan": {"lattice_angstrom": [[11.646, -0.263, -0.137], [-0.263, 11.552, -0.22], [-0.137, -0.22, 11.538]], "sites_fractional": [["N", 0.1303, 0.8202, 0.2949], ["Hf", 0.1061, 0.6546, 0.2506], ["O", 0.1263, 0.5193, 0.6022], ["Y", 0.5979, 0.6451, 0.7936], ["Y", 0.5652, 0.2602, 0.3419], ["O", 0.4717, 0.6305, 0.9217], ["O", 0.9471, 0.593, 0.783], ["Y", 0.5205, 0.8493, 0.984], ["O", 0.331, 0.1466, 0.6711], ["N", 0.2168, 0.6616, 0.7965], ["O", 0.8947, 0.7513, 0.5614], ["O", 0.2711, 0.733, 0.5337], ["N", 0.0847, 0.6262, 0.0652], ["O", 0.4025, 0.2574, 0.2559], ["Hf", 0.9007, 0.0101, 0.0205], ["Y", 0.4449, 0.0773, 0.8003], ["O", 0.4646, 0.8199, 0.3803], ["O", 0.7385, 0.3323, 0.038], ["Y", 0.0742, 0.7008, 0.5854], ["Y", 0.8462, 0.6398, 0.4119], ["N", 0.8239, 0.8508, 0.3409], ["O", 0.7704, 0.6231, 0.2197], ["Y", 0.8426, 0.9234, 0.5255], ["Y", 0.1091, 0.4772, 0.7855], ["Y", 0.0034, 0.9643, 0.2946], ["O", 0.892, 0.8923, 0.871], ["N", 0.0487, 0.0746, 0.9633], ["Y", 0.3184, 0.5765, 0.6408], ["O", 0.5242, 0.085, 0.4183], ["O", 0.9093, 0.846, 0.0973], ["O", 0.118, 0.8536, 0.9169], ["O", 0.0031, 0.0272, 0.476], ["Y", 0.561, 0.4884, 0.5112], ["Hf", 0.8215, 0.3384, 0.4408], ["O", 0.5128, 0.0279, 0.965], ["Y", 0.298, 0.1156, 0.3241], ["Y", 0.273, 0.6654, 0.9846], ["O", 0.4903, 0.2547, 0.8933], ["N", 0.0213, 0.589, 0.3903], ["Y", 0.1319, 0.418, 0.4281], ["Y", 0.4971, 0.8256, 0.572], ["O", 0.6468, 0.8172, 0.8517], ["N", 0.7655, 0.4882, 0.5261], ["O", 0.1499, 0.0647, 0.2162], ["N", 0.8599, 0.3292, 0.7358], ["Y", 0.7035, 0.2792, 0.857], ["Y", 0.3634, 0.4453, 0.2292], ["O", 0.2307, 0.2243, 0.4775], ["N", 0.7651, 0.1846, 0.5031], ["N", 0.0925, 0.3458, 0.9356], ["Y", 0.9836, 0.7281, 0.9351], ["Hf", 0.0329, 0.9823, 0.7988], ["Y", 0.7299, 0.9748, 0.7929], ["O", 0.6286, 0.1284, 0.7427], ["N", 0.5118, 0.6425, 0.6235], ["Y", 0.231, 0.9852, 0.0427], ["O", 0.2737, 0.6353, 0.2846], ["Hf", 0.6161, 0.137, 0.5656], ["Y", 0.0855, 0.2055, 0.1197], ["O", 0.3369, 0.8395, 0.9769], ["Hf", 0.1323, 0.4538, 0.07], ["O", 0.6562, 0.9438, 0.5947], ["Y", 0.2076, 0.2163, 0.8549], ["Hf", 0.7654, 0.2033, 0.1461], ["O", 0.2736, 0.1777, 0.0356], ["Y", 0.1827, 0.0451, 0.5724], ["Hf", 0.8212, 0.485, 0.7035], ["Y", 0.9373, 0.1926, 0.6228], ["Hf", 0.3522, 0.2997, 0.5939], ["Hf", 0.2889, 0.7999, 0.3803], ["Y", 0.5392, 0.9594, 0.275], ["N", 0.1234, 0.885, 0.6777], ["N", 0.2986, 0.4887, 0.0462], ["N", 0.5281, 0.2943, 0.5488], ["O", 0.6809, 0.4772, 0.8008], ["Hf", 0.7758, 0.789, 0.1887], ["O", 0.6149, 0.1323, 0.1928], ["N", 0.7513, 0.3273, 0.2777], ["Y", 0.4609, 0.1851, 0.0737], ["N", 0.909, 0.1109, 0.1717], ["N", 0.1547, 0.3805, 0.2272], ["O", 0.4127, 0.8902, 0.7269], ["O", 0.2609, 0.0209, 0.8534], ["Hf", 0.2521, 0.8439, 0.7901], ["O", 0.3872, 0.0065, 0.1851], ["O", 0.5058, 0.3926, 0.0961], ["O", 0.3394, 0.4486, 0.4919], ["O", 0.2882, 0.9684, 0.4403], ["Y", 0.6692, 0.4614, 0.1711], ["O", 0.6233, 0.8455, 0.1445], ["O", 0.9829, 0.3132, 0.478], ["Y", 0.427, 0.434, 0.9227], ["O", 0.7713, 0.101, 0.9541], ["O", 0.5472, 0.4619, 0.3244], ["N", 0.3012, 0.3937, 0.7447], ["O", 0.0886, 0.1353, 0.7185], ["O", 0.8845, 0.0225, 0.6963]]}, "run_times": ["r²SCAN and HSE06 on the channel's crystal in our DFT code (8 atoms): 8 s on 16 vCPUs (Intel Xeon).", "melt, quench and vibrations of the glass with PET-MAD, 6 runs (97 atoms): 1,109 to 1,842 s each on 4 vCPUs (AMD EPYC).", "r²SCAN relaxation of the glass in our DFT code, 6 runs (97 atoms): 119 to 697 s each on 16 vCPUs (AMD EPYC, Intel Xeon).", "levels of the glass in our DFT code, once with HSE06 and twice with dielectric-dependent PBE0, 6 runs (97 atoms): 278 to 493 s each on 16 vCPUs (AMD EPYC, Intel Xeon).", "melt and quench of the insulator on the channel with PET-MAD, 10 runs (276 atoms): 1,181 to 1,949 s each on 16 vCPUs (AMD EPYC).", "r²SCAN relaxation of the stack in our DFT code, 10 runs (372 atoms): 397 to 1,478 s each on 16 vCPUs (AMD EPYC, Intel Xeon)."]}